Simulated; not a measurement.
{"material": "amorphous La₁O₁.₀₉N₀.₂₇ on monolayer MoTe₂", "family": "amorphous insulators on monolayer channels", "design": {"channel": "MoTe2", "host": "La", "guest": "La", "share": 0.5, "nitrogen": 0.2}, "what": "one periodic stack of amorphous La₁O₁.₀₉N₀.₂₇ and monolayer MoTe₂, with two interfaces", "formula": "La53Mo12H8N15O61Te24", "method": "A stack is periodic, with one perfect trigonal prismatic sheet of 12 formula units between the two faces of a film of the insulator. The film was melted and quenched alone by the learned potential PET-MAD, with every mass set to 25 u, and four hydrogens on each face, which extra anions balance (two H₂O in an oxide). Restraints kept it within 21 Å, the anions apart, and each hydrogen on an anion near its face. That potential, with D3's dispersion, laid the sheet on the film and set the stack's height. Then r²SCAN+rVV10 relaxed its atoms for up to about eight steps at Γ, and r²SCAN at one other k-point lined up the sheet and the film's middle by the potentials at their atoms. The insulator's edges are medians over 6 cells of the glass alone, which PET-MAD quenched and r²SCAN relaxed. They are from PBE0 with 1/ε∞ of exact exchange, in one snapshot of PET-MAD's zero-point and 300 K vibrations. The sheet is cut from the 2H crystal, as r²SCAN+rVV10 relaxes that. Its edges are the free sheet's in HSE06, each moved as spin–orbit coupling moves r²SCAN's. The code is our DFT code, but for the crystal, the spin–orbit shifts and the glass's ε∞, which are VASP's.", "check_against_measurements": {"summary": "This method failed its check, against 20 barriers for holes by photoemission on MoS₂ and WS₂ of one or more layers. A change of insulator was 1.31 eV off (root mean square), where 0.5 was allowed and predicting no change gives 1.28. The values were 1.0 eV off, and the worst, one each of TiO₂ and ZnO, 2.5 eV. Three changes of channel on silica were 0.95 eV off, against 0.57. Six conduction edges by internal photoemission were from 0.4 eV too low to 1.4 eV too high. These figures are from before hydrogen was tethered to the anions in the melt. The channel's gap, which the barrier for electrons subtracts, is unchecked, as are the density, the permittivity and the bonds.", "properties": {}}, "caveats": ["The barriers rest on the dipoles of the film's faces, which the potential and the assumed amount of hydrogen set, and the standard errors leave that out. The potential feels no long-range field, and nothing keeps a film unpolarised. So a stack's barriers are for the film's middle, between faces whose own can differ by 2 eV. An insulator that is grown on a sheet may meet it quite differently, and its screening of the sheet's gap isn't included.", "A stack has a gap if r²SCAN gives it over 0.3 eV at its one k-point. The others are averaged in, and the mean is unsound if they are the majority.", "By our own rule, a cell is partly crystallised if its cations' strongest Bragg peak is over half a perfect crystal's. Glassy ones have 0.15 to 0.4 of it, and some lie between.", "The hybrid's gaps of these glasses can miss those of real films by about 2 eV either way. Silica's is 9.9 eV against a measured 8.9 (Afanas'ev and Stesmans, 2000).", "The quick quench leaves defects in some films, such as molecules of water, or silicon with under four anions."], "this_stack": {"electron_barrier_ev": null, "hole_barrier_ev": null, "r2scan_gap_at_one_k_point_ev": 0.05}, "mean_of_all_stacks": {"electron_barrier_ev": null, "hole_barrier_ev": null, "percent_with_a_gap": 0.0}, "partly_crystallised": false, "strongest_bragg_peak_of_the_cations": 0.275, "closest_pair_across_without_hydrogen": {"atoms": "Te–O", "angstrom": 3.16}, "hydrogens_on_no_anion": 0, "oxygens_with_two_or_more_hydrogens": 0, "quench_ps": 15.3, "structure_from_learned_potential": {"lattice_angstrom": [[12.271, 0.0, 0.0], [-6.135, 10.627, 0.0], [0.0, 0.0, 27.365]], "sites_fractional": [["Mo", 0.1539, 0.6428, 0.058], ["Te", 0.8224, 0.3109, 0.9915], ["Te", 0.8237, 0.3106, 0.1223], ["Mo", 0.3215, 0.9754, 0.0575], ["Te", 0.9886, 0.6436, 0.9921], ["Te", 0.9877, 0.6412, 0.1245], ["Mo", 0.1476, 0.1379, 0.0554], ["Te", 0.8224, 0.8066, 0.9988], ["Te", 0.822, 0.81, 0.1237], ["Mo", 0.3222, 0.4798, 0.0563], ["Te", 0.9838, 0.1408, 0.9897], ["Te", 0.9901, 0.1446, 0.1239], ["Mo", 0.4853, 0.8055, 0.0586], ["Te", 0.1539, 0.477, 0.9908], ["Te", 0.155, 0.4752, 0.1222], ["Mo", 0.4879, 0.3074, 0.0553], ["Te", 0.1559, 0.9734, 0.9917], ["Te", 0.157, 0.9797, 0.1234], ["Mo", 0.6478, 0.6385, 0.0592], ["Te", 0.319, 0.3083, 0.9909], ["Te", 0.3168, 0.306, 0.1181], ["Mo", 0.8239, 0.9813, 0.0588], ["Te", 0.4893, 0.644, 0.9913], ["Te", 0.4847, 0.64, 0.1256], ["Mo", 0.6553, 0.145, 0.0573], ["Te", 0.321, 0.808, 0.9921], ["Te", 0.32, 0.8089, 0.124], ["Mo", 0.8221, 0.4772, 0.0572], ["Te", 0.4879, 0.1407, 0.9907], ["Te", 0.4872, 0.1425, 0.1221], ["Mo", 0.9942, 0.8098, 0.0594], ["Te", 0.6551, 0.4778, 0.991], ["Te", 0.6516, 0.4713, 0.1209], ["Mo", 0.9889, 0.3079, 0.0567], ["Te", 0.6525, 0.9753, 0.9937], ["Te", 0.6536, 0.9757, 0.1229], ["La", 0.993, 0.9667, 0.2548], ["La", 0.3071, 0.8986, 0.4397], ["La", 0.9335, 0.6043, 0.4647], ["O", 0.2778, 0.0839, 0.7071], ["O", 0.9424, 0.0317, 0.4794], ["La", 0.645, 0.4138, 0.8028], ["O", 0.7408, 0.4056, 0.512], ["O", 0.2805, 0.484, 0.7072], ["N", 0.4065, 0.3575, 0.2294], ["O", 0.1002, 0.6564, 0.3291], ["O", 0.4327, 0.3996, 0.6322], ["La", 0.3994, 0.9779, 0.572], ["La", 0.8603, 0.8925, 0.4089], ["O", 0.3939, 0.2683, 0.3527], ["La", 0.28, 0.1799, 0.6228], ["La", 0.3056, 0.8339, 0.3063], ["La", 0.3207, 0.7671, 0.818], ["La", 0.6535, 0.7996, 0.2769], ["La", 0.6474, 0.7765, 0.7746], ["O", 0.507, 0.1897, 0.7809], ["O", 0.8158, 0.4774, 0.6203], ["N", 0.8176, 0.1753, 0.5185], ["O", 0.9478, 0.9155, 0.8953], ["O", 0.0236, 0.5857, 0.5474], ["La", 0.1608, 0.5569, 0.3865], ["La", 0.2889, 0.0665, 0.7994], ["O", 0.5337, 0.567, 0.2888], ["N", 0.8394, 0.6676, 0.4018], ["N", 0.6124, 0.8573, 0.6035], ["O", 0.0893, 0.6694, 0.8634], ["O", 0.9761, 0.4024, 0.7418], ["La", 0.806, 0.3796, 0.3604], ["O", 0.2043, 0.9492, 0.5897], ["La", 0.6635, 0.607, 0.5005], ["La", 0.9781, 0.2314, 0.4553], ["O", 0.1387, 0.1626, 0.2949], ["O", 0.5931, 0.9679, 0.4482], ["O", 0.9505, 0.3097, 0.6339], ["O", 0.3558, 0.7732, 0.3806], ["O", 0.2442, 0.2439, 0.4393], ["N", 0.529, 0.9734, 0.2889], ["La", 0.1594, 0.3668, 0.7748], ["La", 0.7061, 0.828, 0.8939], ["N", 0.4039, 0.9749, 0.8513], ["N", 0.5969, 0.2694, 0.2434], ["La", 0.4609, 0.4684, 0.7147], ["La", 0.9457, 0.7076, 0.3222], ["O", 0.3153, 0.3263, 0.8031], ["O", 0.7768, 0.7596, 0.8319], ["La", 0.7792, 0.8234, 0.64], ["La", 0.514, 0.1736, 0.6969], ["La", 0.4908, 0.7354, 0.4389], ["La", 0.0728, 0.9715, 0.5179], ["O", 0.2839, 0.6135, 0.6022], ["O", 0.9968, 0.9182, 0.3372], ["La", 0.9701, 0.2106, 0.3134], ["La", 0.6651, 0.017, 0.3655], ["La", 0.9691, 0.0941, 0.8409], ["O", 0.4871, 0.1857, 0.61], ["O", 0.0989, 0.3741, 0.5289], ["O", 0.1426, 0.9498, 0.4417], ["La", 0.1961, 0.8591, 0.6872], ["N", 0.7354, 0.3001, 0.8484], ["O", 0.3111, 0.9914, 0.3535], ["La", 0.1401, 0.4997, 0.6587], ["O", 0.142, 0.6891, 0.4507], ["O", 0.0285, 0.3016, 0.8463], ["O", 0.6955, 0.7917, 0.4692], ["La", 0.6056, 0.3993, 0.5893], ["O", 0.688, 0.6263, 0.5872], ["La", 0.0251, 0.0123, 0.717], ["La", 0.8727, 0.5112, 0.7091], ["La", 0.2177, 0.6184, 0.5212], ["O", 0.432, 0.0948, 0.4923], ["La", 0.8636, 0.1781, 0.705], ["O", 0.5224, 0.7193, 0.8561], ["La", 0.9482, 0.6872, 0.5973], ["O", 0.4874, 0.3853, 0.5201], ["N", 0.8862, 0.1024, 0.3846], ["O", 0.829, 0.0123, 0.2618], ["La", 0.4804, 0.6329, 0.6028], ["La", 0.8854, 0.3744, 0.5615], ["N", 0.7877, 0.9506, 0.7058], ["La", 0.6457, 0.178, 0.4758], ["La", 0.1812, 0.0821, 0.3738], ["O", 0.2652, 0.5486, 0.8245], ["O", 0.5496, 0.5493, 0.7917], ["O", 0.4714, 0.618, 0.5189], ["O", 0.8134, 0.7533, 0.2632], ["O", 0.1017, 0.1745, 0.6561], ["O", 0.4061, 0.9475, 0.6605], ["La", 0.9529, 0.4411, 0.833], ["La", 0.6385, 0.5855, 0.3655], ["O", 0.1571, 0.404, 0.3326], ["O", 0.7485, 0.989, 0.8422], ["N", 0.0658, 0.9817, 0.7975], ["La", 0.6425, 0.4871, 0.2418], ["O", 0.5702, 0.6798, 0.6923], ["N", 0.7762, 0.2172, 0.3103], ["O", 0.8994, 0.9667, 0.5782], ["La", 0.6849, 0.1232, 0.2387], ["La", 0.0104, 0.186, 0.583], ["La", 0.5571, 0.8954, 0.6847], ["La", 0.5017, 0.1695, 0.3214], ["N", 0.8598, 0.5521, 0.79], ["La", 0.4551, 0.2838, 0.4425], ["La", 0.3209, 0.3776, 0.3081], ["O", 0.3608, 0.8278, 0.5114], ["O", 0.2853, 0.5473, 0.449], ["O", 0.6554, 0.1133, 0.7202], ["O", 0.6371, 0.3994, 0.7151], ["La", 0.6107, 0.0803, 0.8142], ["O", 0.2196, 0.8504, 0.7696], ["O", 0.1874, 0.1885, 0.5517], ["O", 0.7453, 0.5026, 0.3124], ["N", 0.6567, 0.8028, 0.3608], ["O", 0.5178, 0.5017, 0.4318], ["O", 0.072, 0.6435, 0.667], ["O", 0.9173, 0.7442, 0.5196], ["O", 0.9939, 0.1618, 0.7597], ["O", 0.1289, 0.8609, 0.2581], ["N", 0.6143, 0.2354, 0.3966], ["La", 0.3033, 0.3974, 0.5], ["O", 0.9518, 0.4134, 0.4232], ["O", 0.9708, 0.8156, 0.6708], ["La", 0.9694, 0.7742, 0.8274], ["La", 0.4046, 0.5057, 0.8552], ["O", 0.5038, 0.8589, 0.7701], ["La", 0.7302, 0.9505, 0.5268], ["H", 0.525, 0.2352, 0.2183], ["H", 0.3777, 0.4052, 0.2072], ["H", 0.1242, 0.8249, 0.2262], ["H", 0.364, 0.2687, 0.2157], ["H", 0.7226, 0.2778, 0.885], ["H", 0.0073, 0.9442, 0.9219], ["H", 0.1064, 0.6759, 0.898], ["H", 0.4075, 0.9938, 0.8879]]}, "structure_after_r2scan": {"lattice_angstrom": [[12.271, 0.0, 0.0], [-6.135, 10.627, 0.0], [0.0, 0.0, 27.365]], "sites_fractional": [["Mo", 0.1049, 0.5824, 0.0591], ["Te", 0.7724, 0.2491, 0.9928], ["Te", 0.7752, 0.2537, 0.1236], ["Mo", 0.279, 0.9159, 0.0593], ["Te", 0.9407, 0.5812, 0.9916], ["Te", 0.9381, 0.5805, 0.1255], ["Mo", 0.0977, 0.0766, 0.0559], ["Te", 0.7732, 0.7443, 0.9955], ["Te", 0.7715, 0.7462, 0.1235], ["Mo", 0.2727, 0.4165, 0.0575], ["Te", 0.9347, 0.0838, 0.9914], ["Te", 0.939, 0.0812, 0.1243], ["Mo", 0.4347, 0.744, 0.0592], ["Te", 0.1046, 0.4161, 0.9927], ["Te", 0.1069, 0.4149, 0.1241], ["Mo", 0.4387, 0.2441, 0.0575], ["Te", 0.1099, 0.9106, 0.9941], ["Te", 0.1062, 0.9155, 0.1227], ["Mo", 0.601, 0.5782, 0.0581], ["Te", 0.2705, 0.2464, 0.9919], ["Te", 0.2659, 0.2421, 0.12], ["Mo", 0.7748, 0.9169, 0.0585], ["Te", 0.4383, 0.5818, 0.9917], ["Te", 0.4377, 0.5799, 0.1245], ["Mo", 0.6047, 0.0862, 0.0597], ["Te", 0.2724, 0.7473, 0.9931], ["Te", 0.2719, 0.7473, 0.1256], ["Mo", 0.7744, 0.4181, 0.0574], ["Te", 0.4403, 0.0806, 0.9918], ["Te", 0.4394, 0.0829, 0.1263], ["Mo", 0.9405, 0.7444, 0.0588], ["Te", 0.6043, 0.4135, 0.9918], ["Te", 0.6039, 0.4116, 0.1218], ["Mo", 0.9392, 0.248, 0.0586], ["Te", 0.6017, 0.9164, 0.996], ["Te", 0.6056, 0.9148, 0.124], ["La", 0.9934, 0.9729, 0.2557], ["La", 0.3195, 0.9174, 0.4384], ["La", 0.9417, 0.6177, 0.465], ["O", 0.2883, 0.0898, 0.7072], ["O", 0.9494, 0.0391, 0.4775], ["La", 0.6673, 0.435, 0.8028], ["O", 0.7532, 0.4216, 0.5131], ["O", 0.2982, 0.5094, 0.6931], ["N", 0.4125, 0.3717, 0.2205], ["O", 0.1111, 0.6741, 0.3285], ["O", 0.4449, 0.392, 0.6381], ["La", 0.4151, 0.9823, 0.5722], ["La", 0.8637, 0.8934, 0.4093], ["O", 0.4032, 0.2951, 0.351], ["La", 0.2932, 0.1855, 0.6215], ["La", 0.3146, 0.851, 0.3071], ["La", 0.3529, 0.7891, 0.8226], ["La", 0.6485, 0.8056, 0.2792], ["La", 0.6721, 0.7976, 0.7729], ["O", 0.5229, 0.2096, 0.7821], ["O", 0.8322, 0.5037, 0.6202], ["N", 0.8416, 0.1976, 0.5177], ["O", 0.9561, 0.9345, 0.9011], ["O", 0.0352, 0.601, 0.547], ["La", 0.1711, 0.5726, 0.3867], ["La", 0.3079, 0.0682, 0.7991], ["O", 0.5359, 0.575, 0.287], ["N", 0.8405, 0.6718, 0.3996], ["N", 0.6301, 0.882, 0.6044], ["O", 0.111, 0.692, 0.8663], ["O", 0.9801, 0.4123, 0.7454], ["La", 0.8162, 0.3923, 0.3607], ["O", 0.2135, 0.9448, 0.5873], ["La", 0.6686, 0.6183, 0.5033], ["La", 0.9966, 0.2379, 0.451], ["O", 0.1391, 0.1743, 0.2926], ["O", 0.6156, 0.9929, 0.448], ["O", 0.949, 0.3193, 0.6368], ["O", 0.3666, 0.7899, 0.3809], ["O", 0.2363, 0.2502, 0.4403], ["N", 0.539, 0.9505, 0.2845], ["La", 0.1723, 0.3961, 0.7633], ["La", 0.7217, 0.8587, 0.8925], ["N", 0.4323, 0.9949, 0.856], ["N", 0.5925, 0.2723, 0.2387], ["La", 0.475, 0.4851, 0.7151], ["La", 0.9481, 0.7149, 0.3212], ["O", 0.3361, 0.3673, 0.7874], ["O", 0.7901, 0.7776, 0.8357], ["La", 0.7963, 0.8371, 0.6408], ["La", 0.5263, 0.1923, 0.6965], ["La", 0.4974, 0.7481, 0.4428], ["La", 0.0852, 0.9884, 0.516], ["O", 0.3132, 0.6875, 0.6031], ["O", 0.0033, 0.9256, 0.3366], ["La", 0.9713, 0.2221, 0.3116], ["La", 0.6702, 0.0205, 0.3659], ["La", 0.9983, 0.1239, 0.8409], ["O", 0.5038, 0.1951, 0.6076], ["O", 0.1367, 0.4168, 0.552], ["O", 0.1526, 0.9652, 0.4389], ["La", 0.2144, 0.8668, 0.6872], ["N", 0.7603, 0.3245, 0.8484], ["O", 0.3346, 0.0198, 0.3534], ["La", 0.1587, 0.5204, 0.6433], ["O", 0.1516, 0.705, 0.4506], ["O", 0.0666, 0.3325, 0.845], ["O", 0.7009, 0.8034, 0.4715], ["La", 0.619, 0.4149, 0.5922], ["O", 0.6833, 0.6423, 0.5893], ["La", 0.0483, 0.0315, 0.7183], ["La", 0.8899, 0.5262, 0.7078], ["La", 0.2333, 0.643, 0.5207], ["O", 0.4428, 0.1088, 0.4909], ["La", 0.8766, 0.1953, 0.7073], ["O", 0.5284, 0.7371, 0.8606], ["La", 0.9759, 0.7142, 0.5966], ["O", 0.4926, 0.3958, 0.5234], ["N", 0.8993, 0.1159, 0.3833], ["O", 0.8338, 0.0257, 0.2605], ["La", 0.4898, 0.6612, 0.6056], ["La", 0.8972, 0.3918, 0.5631], ["N", 0.8079, 0.9667, 0.7065], ["La", 0.6615, 0.1992, 0.4758], ["La", 0.1872, 0.0975, 0.373], ["O", 0.2828, 0.5728, 0.8148], ["O", 0.5741, 0.5728, 0.7922], ["O", 0.47, 0.6295, 0.5226], ["O", 0.8191, 0.7571, 0.2604], ["O", 0.1199, 0.192, 0.6578], ["O", 0.4241, 0.9679, 0.6608], ["La", 0.9799, 0.4677, 0.8324], ["La", 0.6344, 0.5815, 0.3664], ["O", 0.1603, 0.4144, 0.3304], ["O", 0.7744, 0.0215, 0.8422], ["N", 0.0868, 0.9986, 0.8012], ["La", 0.6488, 0.5036, 0.2401], ["O", 0.5893, 0.7026, 0.6929], ["N", 0.7654, 0.2163, 0.3111], ["O", 0.9172, 0.9803, 0.5786], ["La", 0.6825, 0.117, 0.2398], ["La", 0.023, 0.2017, 0.5874], ["La", 0.5704, 0.9138, 0.6856], ["La", 0.5178, 0.2021, 0.3231], ["N", 0.8845, 0.5808, 0.7906], ["La", 0.4541, 0.2926, 0.4462], ["La", 0.3192, 0.3867, 0.3022], ["O", 0.3901, 0.8451, 0.5045], ["O", 0.2835, 0.5524, 0.4511], ["O", 0.6667, 0.1285, 0.721], ["O", 0.656, 0.4178, 0.7161], ["La", 0.6344, 0.1035, 0.8123], ["O", 0.253, 0.8686, 0.77], ["O", 0.1946, 0.1998, 0.552], ["O", 0.7384, 0.4998, 0.3103], ["N", 0.6621, 0.8069, 0.362], ["O", 0.5217, 0.516, 0.4357], ["O", 0.0843, 0.6538, 0.6654], ["O", 0.9265, 0.7589, 0.5184], ["O", 0.0153, 0.1814, 0.7604], ["O", 0.1366, 0.875, 0.2579], ["N", 0.6253, 0.2719, 0.3994], ["La", 0.3105, 0.4114, 0.5042], ["O", 0.9637, 0.4248, 0.4213], ["O", 0.9906, 0.8348, 0.6726], ["La", 0.9819, 0.7888, 0.8307], ["La", 0.4148, 0.5221, 0.8483], ["O", 0.533, 0.8819, 0.7722], ["La", 0.7494, 0.9717, 0.5264], ["H", 0.5143, 0.2356, 0.2165], ["H", 0.369, 0.4089, 0.2003], ["H", 0.1316, 0.8357, 0.2268], ["H", 0.3699, 0.2798, 0.2103], ["H", 0.7631, 0.2914, 0.8827], ["H", 0.0303, 0.9708, 0.9212], ["H", 0.1354, 0.707, 0.9002], ["H", 0.455, 0.0543, 0.8856]]}, "definitions": "The barrier for holes is the channel's valence edge less the insulator's, and that for electrons is the insulator's conduction edge less the channel's. By our own rule, the glass's valence edge passes over one filled level for every 20 anions, which in oxides usually puts it 0.2 to 0.7 eV under the highest, and with nitrogen can put it further. Its conduction edge passes over up to as many empty levels that are spread over fewer than ten atoms.", "notes_on_the_results": {"why_null": "Most of this design's stacks have no gap, so charge can cross their interfaces and pin the line-up. The mean barriers are left null, as are those of each stack with no gap."}, "run_times": ["r²SCAN and HSE06 on the channel in our DFT code, 2 runs (3 to 12 atoms): 17 to 235 s each on 16 vCPUs (AMD EPYC, Intel Xeon).", "melt, quench and vibrations of the glass with PET-MAD, 6 runs (92 atoms): 1,346 to 2,414 s each on 4 vCPUs (AMD EPYC).", "r²SCAN relaxation of the glass in our DFT code, 6 runs (92 atoms): 142 to 926 s each on 16 vCPUs (AMD EPYC, Intel Xeon).", "levels of the glass in our DFT code, once with HSE06 and twice with dielectric-dependent PBE0, 6 runs (92 atoms): 283 to 610 s each on 16 vCPUs (AMD EPYC, Intel Xeon).", "melt and quench of the film with PET-MAD, 16 runs (137 atoms): 1,112 to 4,088 s each on 4 vCPUs (AMD EPYC, Intel Xeon).", "relaxation of the sheet on the film with PET-MAD and D3, 16 runs (173 atoms): 159 to 730 s each on 4 vCPUs (AMD EPYC).", "r²SCAN+rVV10 relaxation of the stack in our DFT code, 16 runs (173 atoms): 170 to 827 s each on 16 vCPUs (AMD EPYC, Intel Xeon)."]}